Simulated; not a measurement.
{"formula": "K2Tl2CdCl6", "space_group": "C2/m", "property": "spin–orbit splittings at the band edges", "method": {"name": "r²SCAN with spin–orbit coupling", "program": "dft", "known_error": "In our tests on 11 semiconductors with no atom heavier than tellurium, r²SCAN's split-off energies were typically 5% under the measured ones (in Carrier and Wei, arXiv:cond-mat/0403409), while its gaps are usually too narrow, and its spin splittings have had only one test against measurement (Sakano et al., arXiv:1205.3005)."}, "notes": ["The bands, and so the gap, were made self-consistent with spin–orbit coupling, with no atom moved.", "The crystal has an inversion, which with time reversal keeps every level twofold, so no band's spins are split.", "Coordinates of k are in the reciprocal axes of the conventional cell.", "The remaining notes are on the crystal's structure and ground state.", "Without spin–orbit coupling, the gap in r²SCAN+rVV10 of a halide of Tl or Pb is typically about 10% too narrow.", "With spin–orbit coupling a gap in r²SCAN+rVV10 is usually too narrow, so it needn't be nearer the real one than the gap without."], "values": {"r²SCAN_gap_without_the_coupling_eV": 3.91, "r²SCAN_gap_with_the_coupling_eV": 3.77, "valence_top_at": "near k = (0.56, 0.02, 0)", "conduction_bottom_at": "zone-boundary point k = (0, 0, 0.5)", "valence_spin_splitting_meV": 0, "valence_spin_splitting_coefficient_α_eV_Å": 0, "conduction_spin_splitting_meV": 0, "conduction_spin_splitting_coefficient_α_eV_Å": 0}, "structure": {"cell": {"a": 7.691, "b": 12.502, "c": 7.48, "beta": 108.8}, "sites": [["K", "4g", 0, 0.3416, 0], ["Tl", "4h", 0, 0.1827, 0.5], ["Cd", "2a", 0, 0, 0], ["Cl", "4i", 0.2024, 0, 0.7682], ["Cl", "8j", 0.2159, 0.1482, 0.2119]], "relaxed_in": "r²SCAN+rVV10", "starting_structure": "a calculated one from the Alexandria database"}, "ground_state": {"method": "r²SCAN+rVV10", "program": "dft", "energy_above_hull_meV_per_atom": 49, "magnetic_order": "none"}, "notes_on_the_results": {"notes": ["Without the coupling, neither edge is a threefold level that lies clear of the other bands, so no split-off energy is given."]}, "run_times": {"this_property": ["r²SCAN single point, 2 runs (11 atoms): 15 s (3×3×3 k-mesh) and 30 s (5×5×5 k-mesh) on 4 vCPUs (Intel Xeon).", "r²SCAN single point with band energies (11 atoms, 3×3×3 k-mesh, bands at 77 k-points): 10 s on 16 vCPUs (Intel Xeon).", "r²SCAN single point with band energies, 2 runs (11 atoms, 3×3×3 k-mesh): 19 s (bands at 27 k-points) and 29 s (bands at 53 k-points) on 4 vCPUs (Intel Xeon).", "r²SCAN+SOC single point with band energies (11 atoms, 3×3×3 k-mesh, with a search for the band edges over many further k-points): 6 s on 16 vCPUs (AMD EPYC).", "Together these used 10 vCPU-minutes."]}}